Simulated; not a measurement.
{"formula": "In2AlAs3", "space_group": "I-4m2", "property": "point defect", "of": {"defect": "As on Al's site"}, "method": {"name": "HSE06 supercell at one k-point, with the atoms held where r²SCAN+rVV10 left them after a search in PBEsol, and corrected for its size", "program": "VASP 6.6.1, with our DFT code for the band gap and the permittivities, our DFT code for the step to the valence-band top, and pydefect 0.10.1 for the correction", "known_error": "This sort of defect wasn't checked systematically, but donors' levels deeper than 0.1 eV were 0.3 eV from measured ones on average, and anion vacancies' 0.5 eV. Any check of this hybrid's levels against measurement, here or in the notes, used r²SCAN's step from the supercell's highest filled level to the valence-band top. None was repeated with the hybrid's own step, which is used here. That step is calculated in our DFT code, and is taken to be the same in VASP."}, "notes": ["Charges from +2 to −4 were calculated, in a supercell of 54 atoms whose images lie 12.6 Å apart. There, at one mean-value k-point, away from Γ, VASP relaxed 26 defect structures with PBEsol, and then, with r²SCAN+rVV10, the best at each charge that the defect held. A relaxation stops, often at its first step in the second functional, once it is predicted to gain under 4 meV more in the first or 8 meV in the second, and that gain is counted. One that runs out of steps may have up to 50 meV left. The size correction (after Kumagai and Oba) uses a static permittivity of 12.9 to 13.2 by axis.", "Only the nearest neighbours are listed, so longer bonds may be left out."], "caution": "Some of these results are doubtful; see the notes after them.", "values": {"host_band_gap_eV": 1.12, "stable_charges": [2, 1, 0], "transition_levels": [{"charges": "+2/+1", "above_valence_band_eV": 0.22, "below_conduction_band_eV": 0.91}, {"charges": "+1/0", "above_valence_band_eV": 0.6, "below_conduction_band_eV": 0.52}]}, "structure": {"cell": {"a": 4.196, "c": 17.837}, "sites": [["In", "4e", 0, 0, 0.3374], ["Al", "2a", 0, 0, 0], ["As", "2c", 0, 0.5, 0.25], ["As", "4f", 0, 0.5, 0.5742]], "relaxed_in": "r²SCAN+rVV10", "starting_structure": "a calculated one, made by putting other elements into a structure from the Materials Project or the Crystallography Open Database and relaxing it with the learned potential PET-OMat"}, "ground_state": {"method": "r²SCAN+rVV10", "program": "our DFT code", "energy_above_hull_meV_per_atom": 13, "magnetic_order": "none"}, "notes_on_the_results": {"notes": ["VASP then ran HSE06 on four of the defect's structures and on the perfect cell, with the atoms held. Those are the states that were stable in r²SCAN or might become so, and the hybrid hasn't tested any other charge. The valence-band top is the perfect cell's highest level, moved by HSE06's own step from its k-point to the true top, and the gap of 1.1 eV is HSE06's by our DFT code. The step from the perfect cell's highest filled level to the valence-band top is 0.24 eV, by two HSE06 runs in our DFT code on r²SCAN+rVV10's structures: the perfect supercell at its one k-point, and the crystal's own cell on a k-mesh. Having only one k-point shifts that level, usually downwards through the exact exchange, and counting the step from it cancels that error.", "As the Fermi level rises through the gap, the defect's charge goes from +2 to +1, then 0. (+2/+1) lies 0.22 eV above the valence-band top and 0.91 eV below the conduction-band bottom. (+1/0) lies 0.60 eV above the valence-band top and 0.52 eV below the conduction-band bottom. No negative state was found to be stable in the gap.", "Counting from the valence-band top, the study from r²SCAN+rVV10's energies, in the same gap, has (+2/+1) at 0.10 eV; (+1/0) at 0.52 eV.", "At a charge of +2, it has 4 As at 2.51 Å, where Al had 4 As at 2.48 Å. At a charge of +1, with one unpaired electron and 78% of the atoms' spin on five As, it has 4 As at 2.53 to 2.58 Å, where Al had 4 As at 2.48 Å. At a charge of 0, it has 4 As at 2.55 to 2.64 Å, where Al had 4 As at 2.48 Å.", "That near the valence-band top, and at so high a charge, (+2/+1) may not lie in the gap at all, given the error of the correction for the cell's size.", "The remaining notes are on the crystal's structure and ground state.", "At its size, the gap in r²SCAN+rVV10 is typically 20 to 40% too narrow, by our tests, and can be under half the real one."]}, "run_times": {"this_property": ["Our DFT code, r²SCAN single point, 2 runs (6 atoms): 9 s (243 k-points) and 10 s (64 k-points) on 4 vCPUs (AMD EPYC).", "Our DFT code, r²SCAN single point with band energies, 2 runs (6 atoms, 144 k-points): 7 s (bands at 3 k-points) and 16 s (bands at 87 k-points) on 4 vCPUs (AMD EPYC).", "Our DFT code, HSE06 single point (6 atoms, 147 k-points): 22 s on 16 vCPUs (AMD EPYC 9R45).", "Our DFT code, r²SCAN single point with band energies (6 atoms, 147 k-points, bands at 4 k-points): 6 s on 4 vCPUs (AMD EPYC 9R45).", "Our DFT code, r²SCAN DFPT Γ-point phonons, permittivity and Born charges with their ground state (6 atoms, 144 k-points, 576-point k-mesh for the density and further k-points of its own for the field's response): 3.1 min on 4 vCPUs (Intel Xeon 6975P-C).", "pydefect, finite-size charge corrections, 32 runs: 2 to 4 s each on 4 vCPUs, summing to 81 s.", "Our DFT code, HSE06 single point of the perfect supercell for the step to the valence-band top (54 atoms, 1 k-point): 28 s on 16 vCPUs (Intel Xeon).", "Our DFT code, HSE06 single point with band edges for the step to the valence-band top (6 atoms, 108 k-points): 16 s on 16 vCPUs (Intel Xeon).", "Its runs, timed or not, include those on the perfect crystal, and the semilocal search for the defect's structures."]}}